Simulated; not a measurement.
{"material": "amorphous Si₅₄K₃₀Na₁₆ oxide", "nominal_atomic_percent": {"K": 12.99, "Na": 6.93, "O": 56.71, "Si": 23.38}, "how_its_cells_were_made": "The learned potential PET-MAD-S 1.6 cooled 6 melts of about 100 atoms (starting temperature 3300 to 4000 K) at 72 to 89 K/ps, with its pressure corrected to DFT's, to 45% of their starting temperature, and then to 300 K in a few ps. VASP, in r²SCAN+rVV10 without spin, then relaxed each glass's atoms and volume at 0 K. Springs kept the hot anions from pairing. So fast a quench leaves more disorder than a real glass has, and the composition may really crystallise or unmix.", "cell": "Number 2 of 6. One cell's values scatter about the glass's.", "atoms_in_the_cell": {"K": 13, "Na": 7, "O": 58, "Si": 24}, "structure": {"method": "A learned potential's quench, last relaxed in r²SCAN+rVV10 by our DFT code.", "cubic_cell_side_angstrom": 11.544, "positions_angstrom": {"K": [[2.65, 6.41, 5.91], [7.1, 0.9, 3.74], [2.38, 3.35, 7.65], [6.94, 1.11, 10.74], [10.04, 0.6, 1.06], [7.31, 4.14, 2.03], [0.22, 9.24, 10.7], [6.11, 4.81, 9.13], [2.05, 0.96, 10.67], [0.58, 2.61, 4.84], [9.89, 7.83, 1.65], [10.85, 8.22, 7.74], [2.64, 7.29, 1.71]], "Na": [[0.25, 5.76, 9.94], [5.52, 9.3, 5.61], [4.89, 0.47, 8.22], [6.09, 9.5, 2.68], [0.37, 8.98, 4.35], [8.84, 10.82, 8.66], [0.95, 0.82, 2.64]], "O": [[7.04, 7.11, 6.67], [0.38, 5.88, 7.7], [7.46, 9.67, 4.5], [8.86, 2.71, 0.12], [10.82, 4.6, 0.42], [10.16, 7.22, 10.27], [4.05, 5.7, 11.43], [10.93, 3.53, 7.01], [7.56, 9.22, 9.43], [4.03, 9.78, 1.15], [11.34, 0.56, 6.33], [5.92, 1.87, 1.49], [11.03, 10.69, 8.67], [10.39, 3.75, 9.61], [7.83, 7.62, 11.48], [3.99, 6.75, 8.84], [0.26, 1.71, 8.62], [9.71, 5.6, 3.64], [5.28, 2.66, 4.98], [3.86, 2.93, 0.16], [3.04, 1.25, 4.52], [4.55, 11.33, 10.47], [9.5, 5.6, 6.32], [6.42, 9.85, 0.25], [1.89, 11.41, 7.74], [5.68, 8.63, 7.95], [7.3, 2.89, 6.57], [7.07, 0.48, 7.84], [2.59, 4.64, 9.92], [9.19, 1.89, 8.19], [8.5, 5.16, 10.83], [2.85, 3.81, 5.15], [0.25, 5.22, 5.18], [5.61, 4.91, 6.38], [9.25, 7.76, 4.91], [0.22, 4.25, 2.82], [8.33, 9.1, 7.08], [1.93, 7.21, 10.57], [1.32, 9.11, 6.31], [3.21, 9.25, 8.17], [8.79, 0.9, 5.79], [3.52, 10.57, 5.91], [4.99, 7.12, 4.92], [7.82, 6.83, 8.93], [4.87, 2.75, 7.7], [1.88, 4.61, 0.92], [3.37, 0.77, 1.56], [4.57, 8.66, 10.4], [5.07, 11.04, 3.89], [9.98, 10.1, 5.36], [3.88, 3.03, 2.77], [1.44, 10.61, 1.0], [2.57, 10.51, 3.34], [9.03, 10.04, 0.01], [0.44, 6.98, 3.13], [10.58, 0.63, 3.79], [0.55, 2.28, 1.02], [7.35, 5.76, 4.57]], "Si": [[7.77, 9.23, 11.05], [5.7, 3.27, 6.45], [0.46, 3.82, 1.27], [7.99, 1.51, 7.1], [4.87, 10.02, 11.26], [8.87, 6.18, 4.93], [4.37, 8.37, 8.83], [2.4, 10.02, 6.98], [3.62, 11.26, 4.41], [11.38, 5.6, 3.64], [6.13, 6.28, 5.62], [0.29, 0.21, 7.86], [4.37, 2.07, 1.53], [8.67, 6.74, 10.34], [10.55, 2.73, 8.37], [11.05, 5.14, 6.64], [7.3, 8.15, 8.02], [3.74, 2.77, 4.39], [3.09, 6.28, 10.13], [9.59, 3.95, 11.06], [2.84, 10.77, 1.71], [10.16, 0.18, 5.25], [3.12, 4.33, 11.48], [8.61, 9.18, 5.44]]}}, "density": {"method": "The volume that VASP's r²SCAN+rVV10 gave after the learned potential's quench.", "known_error": "It was 4% from the measured density (root mean square) in 45 oxide glasses and dense films.", "g_per_cm3": 2.45}, "thermal_conductivity": {"method": "Calculated by the harmonic theory of Allen and Feldman, in r²SCAN+rVV10 without spin, by our plane-wave PAW DFT code. That relaxed the cell's atoms again at its volume, to 0.003 eV/Å, and found its force constants by perturbation theory, at 500 eV and Γ. They were interpolated to 4×4×4 wavevectors, with the long-ranged forces of the Born charges. A mode's diffusivity sums its couplings to the others by the heat flux, and we gave that sum's delta function a Gaussian's standard deviation of 1.2 meV, which is four spacings of the lower half of the modes. The modes have Bose–Einstein statistics, and the structure is frozen at every temperature. Anharmonicity, the long free paths of sound waves, any electrons' heat and a film's interfaces are left out.", "known_error": "It usually reads low, and it failed its check on films. For about 55 bulk oxide glasses at room temperature, it gave a median 0.8 of the measured value, and 0.65 to 1.1 for eight in ten. About a quarter of those were measured as diffusivities, which we multiplied by our own heat capacities. For 19 oxide and nitride films the median was 0.8 too, but that range was 0.5 to 1.6, and it predicted the changes between one laboratory's films no better than assuming none. In–Zn and In–Ga–Zn oxides read 0.45 to 0.75, and no oxide of Hf or Zr could be checked. Other temperatures are nearly unchecked, and the cold values can be much lower still, as Si₃N₄'s was at 100 K.", "at_300_k_w_per_m_k": 0.686, "along_x_y_and_z_at_300_k_w_per_m_k": [0.62, 0.739, 0.699], "by_temperature_w_per_m_k": {"100 K": 0.387, "150 K": 0.506, "200 K": 0.585, "250 K": 0.643, "300 K": 0.686, "400 K": 0.746, "500 K": 0.784, "600 K": 0.809}}, "dielectric_response": {"method": "Perturbation theory in r²SCAN+rVV10 by our DFT code, on a shifted 2×2×2 mesh, with the ions' part from the harmonic modes at Γ. One soft mode can dominate that part in a cell.", "known_error": "These weren't themselves checked against measurements. In 356 oxide cells both constants were a median 2% above those of a method in VASP, whose static constant erred by about 25% against measured oxides. That one was 1.6 to 1.8 times too high for five of nine films with much La or Zr, and only 0.4 to 0.6 of the four highest measured constants, those of Nb₂O₅, SrTa₂O₆, LaLuO₃ and a bismuth borate.", "electronic_dielectric_constant": 2.28, "static_dielectric_constant": 7.27, "mean_born_charges_e": {"K": 1.17, "Na": 1.05, "O": -1.63, "Si": 2.99}}, "run_times": ["r²SCAN+rVV10 relaxation, perturbation theory with a field and Allen–Feldman sums in our DFT code (102 atoms): 516 s on 16 vCPUs (AMD EPYC)."]}